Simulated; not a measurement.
{"formula": "ZrOF2", "space_group": "Pnna", "property": "relaxed structure and formation energy", "method": {"name": "r²SCAN", "program": "dft", "known_error": "On oxides and halides in our tests, it missed measured formation enthalpies by 0.07 eV per atom and volumes by 1% on average. Its competing phases and elements may have used any of our builds. Put on one zero, their energies agreed within 0.13 meV per atom in nine of ten, but about one magnetic run in fifty ended in another state."}, "notes": ["A learned potential took the relaxation's first steps, and DFT finished it. No distortion of lower symmetry was looked for, except any that an order of spins or orbitals brings, so the crystal may be unstable against one.", "The hull is built from a list of measured and predicted phases of these elements, in the same method. Most of those were relaxed by a learned potential and then loosely by DFT, which in a few left the potential's cell as it was.", "In our tests the cohesive energies of 22 transition metals missed by 0.4 eV per atom on average, and a compound carries its elements' errors in proportion.", "The formation energy is relative to ω-Zr (lower in r²SCAN than its usual form), O₂ molecules and F₂ molecules.", "The gap of a halide in r²SCAN is typically 25 to 35% too narrow, by our tests."], "values": {"formation_energy_eV_per_atom": -3.808, "energy_above_hull_meV_per_atom": 123, "cohesive_energy_eV_per_atom": 6.38, "band_gap_eV": 5.23, "gap_is_direct": true, "least_direct_gap_eV": 5.23, "density_g_per_cm3": 3.36, "volume_Å3_per_atom": 17.93, "magnetic_order": "none", "dimensions_of_bonding": 3, "is_polar": false, "nearest_neighbours_Å": {"Zr–O": 1.94, "Zr–F": 2.08}, "neighbours": {"Zr": "2 O at 1.94 Å and 4 F (2 at 2.08 and 2 at 2.20 Å) [ZrO₂F₄ octahedron, angles 70 to 105°]", "O": "2 Zr at 1.94 Å (148° apart)", "F": "2 Zr at 2.08 and 2.20 Å (110° apart)"}, "shortest_distances_of_other_pairs_Å": {"Zr–Zr": 3.51}, "lowest_mixture_of_other_formulas": [{"formula": "ZrF4", "space_group": "P2_1/c", "share_of_atoms": 0.625, "formation_energy_eV_per_atom": -4.045, "structure_is_from": "the Materials Project"}, {"formula": "ZrO2", "space_group": "P2_1/c", "share_of_atoms": 0.375, "formation_energy_eV_per_atom": -3.742, "structure_is_from": "the Materials Project"}], "energy_above_that_mixture_meV_per_atom": 123}, "structure": {"cell": {"a": 5.49, "b": 5.653, "c": 9.247}, "sites": [["Zr", "4c", 0.25, 0, 0.1181], ["O", "4d", 0.1539, 0.25, 0.25], ["F", "8e", 0.0732, 0.173, 0.9324]], "relaxed_in": "r²SCAN", "before_relaxation": {"source": "a calculated one from the Alexandria database", "space_group": "Pnna", "cell": {"a": 5.613, "b": 5.724, "c": 9.375}, "sites": [["Zr", "4c", 0.25, 0, 0.1172], ["O", "4d", 0.159, 0.25, 0.25], ["F", "8e", 0.0711, 0.1728, 0.9326]]}}, "notes_on_the_results": {"notes": ["Through its 2 O and 4 F, Zr shares edges with 2 Zr, and corners with 2 Zr (Zr–O–Zr 148°).", "Another structure of this formula, one from OQMD in space group Pca2_1, lies 78 meV per atom below the crystal. That structure has a formation energy of −3.886 eV per atom and 12.7 Å³ per atom, and is listed with 16 atoms in its primitive cell. On its own mesh of k-points, that structure's gap is 4.8 eV in r²SCAN.", "No moments survive from a start with parallel spins.", "The band gap is direct, at Γ."]}, "run_times": {"relaxation_and_ground_state": ["The learned potential PET-MAD, first guess at the structure, which DFT may not use (16 atoms): 12 s on 4 vCPUs (AMD EPYC).", "r²SCAN single point, 2 runs (16 atoms): 13 s (36 k-points, spin-polarised) and 18 s (150 k-points) on 4 vCPUs (AMD EPYC).", "r²SCAN relaxation (16 atoms, 36 k-points, 6 steps): 11 s on 4 vCPUs (AMD EPYC).", "r²SCAN single point with band energies (16 atoms, 36 k-points, bands at 48 k-points): 7 s on 16 vCPUs (AMD EPYC).", "r²SCAN single point with band energies (16 atoms, 36 k-points, bands at 31 k-points): 11 s on 4 vCPUs (AMD EPYC).", "Together these used 6.2 vCPU-minutes."]}}